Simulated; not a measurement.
{"formula": "Li2Ti2RhIrGa2", "space_group": "P-4m2", "property": "orbital make-up of the electronic states", "method": {"name": "r²SCAN, with Löwdin's projections of the states", "program": "our DFT code", "known_error": "In our tests on 61 crystals, our DFT code and VASP agreed within 0.05 eV on a centre and 1 point on a share nine times in ten, but another choice of orbitals often changes a share by 10 to 60% of itself, and typically moves a centre by 0.1 eV, or by 0.3 for an early metal's d and 0.7 for a metal's p."}, "notes": ["Our DFT code projects the states on free atoms' orbitals, made orthogonal by Löwdin's method, and our own script averages over energy, so counts and shares are approximate.", "A shell's centre is the mean energy of the middle 80% of its filled states, over all its element's atoms, and its marks are the means around their 10% and 90% points. Its count includes its share of the bonds, so a formally empty shell has one too.", "Energies are from the Fermi level, and states are counted down to −12 eV, or −17 for Ti 3d, Ga 4s and Ga 4p. A shell may have gaps between its marks, so its centre is a mean and needn't be a level. Weight in a distant band can pull a mark far out, and the centre too.", "Densities of states are of both spins, and are converged to about 5%, except beside narrow peaks and in dips. Those at the Fermi level are averaged over about 0.1 eV, so beside a steep edge they take in its tail.", "The rest of the states lies in shells that aren't named, such as most elements' outer s, or in no orbital, as between the atoms. Most metals' empty p shells aren't projected on, so their neighbours' counts and shares take in part of that weight.", "These states are calculated without spin–orbit coupling, which would split Ir 5d.", "The remaining notes are on the crystal's structure and ground state.", "r²SCAN can give a metal moments that are too large, or that the real one lacks, and can choose the wrong order."], "values": {"filled_shells": {"Ti 3d": {"electrons_per_atom": 2.8, "centre_eV": -1.67, "lower_mark_eV": -4.4, "upper_mark_eV": -0.2}, "Rh 4d": {"electrons_per_atom": 8.4, "centre_eV": -2.76, "lower_mark_eV": -4.0, "upper_mark_eV": -1.6}, "Ir 5d": {"electrons_per_atom": 8.0, "centre_eV": -2.99, "lower_mark_eV": -4.4, "upper_mark_eV": -1.7}, "Ga 4s": {"electrons_per_atom": 1.2, "centre_eV": -6.9, "lower_mark_eV": -8.2, "upper_mark_eV": -2.6}, "Ga 4p": {"electrons_per_atom": 2.7, "centre_eV": -2.7, "lower_mark_eV": -4.7, "upper_mark_eV": -0.3}}, "states_at_the_fermi_level_per_eV_per_atom": 0.66, "mean_states_per_eV_per_atom_in_ranges_from_the_fermi_level": {"−1.5 to 0 eV": 0.56, "−0.3 to 0 eV": 0.9, "0 to 0.3 eV": 0.62, "0 to 1.5 eV": 0.27}, "shares_at_the_fermi_level_percent": {"Ti 3d": 49, "Ga 4p": 27, "Ir 5d": 8, "Rh 4d": 8, "Ga 4s": 1, "the rest": 8}, "states_at_the_fermi_level_per_eV_per_atom_of_its_element": {"Ti 3d": 1.28, "Rh 4d": 0.41, "Ir 5d": 0.44, "Ga 4s": 0.015, "Ga 4p": 0.7}}, "structure": {"cell": {"a": 4.287, "c": 6.07}, "sites": [["Li", "1a", 0, 0, 0], ["Li", "1c", 0.5, 0.5, 0.5], ["Ti", "2g", 0, 0.5, 0.2509], ["Rh", "1b", 0.5, 0.5, 0], ["Ir", "1d", 0, 0, 0.5], ["Ga", "2g", 0, 0.5, 0.7507]], "relaxed_in": "r²SCAN", "starting_structure": "a calculated one from the Open Quantum Materials Database"}, "ground_state": {"method": "r²SCAN", "program": "our DFT code", "energy_above_hull_meV_per_atom": 0, "magnetic_order": "ferromagnetic"}, "notes_on_the_results": {"notes": ["Within 1.5 eV of the Fermi level the density of states, per eV and atom and averaged over about 0.1 eV, is highest (0.99) at −0.20 eV. It stays above half of that from −0.83 to +0.33 eV. Unaveraged, it is under 0.002, as in a gap or a very light band, from about +0.63 to +1.08 eV."]}, "run_times": {"this_property": ["Our DFT code, r²SCAN single point with density of states (8 atoms, 384 k-points, 2,475-point k-mesh for the density of states, spin-polarised): 36 s on 16 vCPUs (Intel Xeon)."]}}